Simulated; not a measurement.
{"formula": "Fe4Al13", "space_group": "C2/m", "property": "sound speeds, the Debye temperature, and rough estimates of the thermal conductivity", "method": {"name": "Christoffel's equation for sound, starting from the crystal as relaxed in rev-vdW-DF2", "program": "VASP 6.6.1", "run_in": "rev-vdW-DF2", "by_quantity": ["Debye temperature, longitudinal speed of sound, transverse speed of sound: rev-vdW-DF2, from the elastic constants"], "in_general": "The elastic constants, from strained cells in the ground state's own method, give the speeds and the Debye temperature. Cahill's model gives the conductivity of a glass, and Slack's formula a rough one for the crystal, with no scattering calculated and the anharmonicity guessed from Poisson's ratio. In our test on 51 measured crystals, with r²SCAN's elastic constants, Slack's was typically off by a factor of 2.6, either way. The ground state's own program gives the stresses. Our own scripts fit the elastic constants to them, and apply the published formulas."}, "caution": "Some of these results are doubtful; see the notes after them.", "structure": {"cell": {"a": 15.373, "b": 8.005, "c": 12.395, "beta": 107.7}, "sites": [["Fe", "4i", 0.0981, 0, 0.5146], ["Fe", "4i", 0.0987, 0, 0.8764], ["Fe", "4i", 0.4091, 0, 0.512], ["Fe", "4i", 0.4147, 0, 0.1173], ["Fe", "8j", 0.1799, 0.2925, 0.2221], ["Al", "2a", 0, 0, 0], ["Al", "4h", 0, 0.2498, 0.5], ["Al", "4i", 0.0217, 0, 0.67], ["Al", "4i", 0.1767, 0, 0.2188], ["Al", "4i", 0.196, 0, 0.7279], ["Al", "4i", 0.2588, 0, 0.5373], ["Al", "4i", 0.2627, 0, 0.966], ["Al", "4i", 0.4122, 0, 0.7114], ["Al", "4i", 0.4262, 0, 0.9197], ["Al", "4i", 0.435, 0, 0.3269], ["Al", "8j", 0.0076, 0.2333, 0.17], ["Al", "8j", 0.1318, 0.2117, 0.3901], ["Al", "8j", 0.1369, 0.2188, 0.022], ["Al", "8j", 0.1782, 0.2805, 0.8344], ["Al", "8j", 0.1855, 0.2822, 0.6109]], "relaxed_in": "rev-vdW-DF2", "starting_structure": "a calculated one from the Materials Project"}, "values": {"longitudinal_sound_speed_of_a_polycrystal_in_km/s": 7.56, "shear_sound_speed_of_a_polycrystal_in_km/s": 4.41, "Debye_mean_of_the_sound_speeds_in_km/s": 4.88, "highest_sound_speed_in_any_direction_in_km/s": 7.98, "lowest_sound_speed_in_any_direction_in_km/s": 4.02, "acoustic_impedance_of_a_polycrystal_in_MRayl": 29.8, "Debye_temperature_from_the_elastic_constants_in_K": 599, "least_lattice_thermal_conductivity_at_300_K_by_Cahill's_model_in_W/(m_K)": 1.23, "lattice_thermal_conductivity_at_300_K_by_Slack's_formula_in_W/(m_K)": null}, "notes_on_the_results": {"notes": ["Sound, from the elastic constants by VASP's rev-vdW-DF2: in a polycrystal 7.56 km/s lengthwise and 4.41 in shear, from a bulk modulus of 123 GPa, a shear modulus of 76.5 GPa and a density of 3.94 g/cm³. Its acoustic impedance is 29.8 MRayl.", "The three waves' speeds in km/s are 7.80, 4.41 and 4.36 along a; 7.59, 4.41 and 4.02 along b; 7.96, 4.37 and 4.06 along c. Over all directions they range from 4.02 to 7.98.", "Debye temperature: 599 K, from a mean speed of 4.88 km/s, which is over the single crystal's directions and weights the slowest waves most.", "Cahill's model gives 1.23 W/(m K) at 300 K for the conductivity that its lattice would have as a glass, which is roughly the least that it could have.", "In rev-vdW-DF2 it is a metal, whose electrons carry and scatter heat, so Slack's estimate is left out.", "A strain moves atoms by up to 0.08 Å, so a constant may depend on the strain's size."]}, "run_times": {"this_calculation": ["The learned potential PET-OMat, finite-difference Hessian to precondition DFT's relaxation, 9 runs (51 atoms): 21 to 36 s each on 4 vCPUs (AMD EPYC), summing to 4.5 min.", "VASP, rev-vdW-DF2 relaxation in a fixed cell for the elastic constants, 9 runs (51 atoms, 245 k-points): from 1.9 h (4 steps) to 11 h (7 steps) on 32 vCPUs, summing to 46 h.", "VASP, rev-vdW-DF2 single point for the elastic constants (51 atoms, 245 k-points): 54 min on 32 vCPUs (Intel Xeon).", "Together these used 1487 vCPU-hours."]}}